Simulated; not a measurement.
{"formula": "Ti10Ge3Si3", "space_group": "P-62m", "property": "electric field gradients and quadrupole couplings", "method": {"name": "r²SCAN", "program": "dft", "known_error": "In our tests on 74 crystals, 83 quadrupole couplings of various elements lay typically 10% from the measured ones, and within 25% four times in five, though small ones can be far off."}, "notes": ["The gradients are for atoms at rest. Vzz is the tensor's principal value of largest size. A coupling is the size of eQVzz/h, for the isotope's tabulated quadrupole moment Q (Stone, IAEA, INDC(NDS)-0833, 2021). A site's number counts its element's sites in the structure's order."], "caution": "Some of these results are doubtful; see the notes after them.", "values": {"sites": {"Ti1": {"Vzz_1e21_V_per_m2": -3.27, "asymmetry": 0.39, "Vzz_axis": "at right angles to c (towards a neighbouring Ge)", "isotope": "49Ti", "quadrupole_coupling_size_MHz": 19.5, "highest_NQR_line_MHz": 4.12}, "Ti2": {"Vzz_1e21_V_per_m2": -4.15, "asymmetry": 0.04, "Vzz_axis": "at right angles to c (towards a neighbouring Si)", "isotope": "49Ti", "quadrupole_coupling_size_MHz": 24.8, "highest_NQR_line_MHz": 5.32}, "Ti3": {"Vzz_1e21_V_per_m2": -0.96, "asymmetry": 0.0, "Vzz_axis": "along c (towards a neighbouring Ti)", "isotope": "49Ti", "quadrupole_coupling_size_MHz": 5.76, "highest_NQR_line_MHz": 1.23}, "Ge": {"Vzz_1e21_V_per_m2": 8.15, "asymmetry": 0.64, "isotope": "73Ge", "quadrupole_coupling_size_MHz": 38.6, "highest_NQR_line_MHz": 6.22}, "Si": {"Vzz_1e21_V_per_m2": 3.06, "asymmetry": 0.71}}}, "structure": {"cell": {"a": 7.496, "c": 5.155}, "sites": [["Ti", "3f", 0.2503, 0, 0], ["Ti", "3g", 0.7486, 0, 0.5], ["Ti", "4h", "1/3", "2/3", 0.2534], ["Ge", "3f", 0.6083, 0, 0], ["Si", "3g", 0.389, 0, 0.5]], "relaxed_in": "r²SCAN", "starting_structure": "a calculated one from the Alexandria database"}, "ground_state": {"method": "r²SCAN", "program": "dft", "energy_above_hull_meV_per_atom": 2, "magnetic_order": "none"}, "notes_on_the_results": {"notes": ["At Ge and Si, a coarser mesh of k-points may change the gradient by up to a quarter, or by 0.04 × 10²¹ V/m² where it is small."]}, "run_times": {"this_property": ["r²SCAN single point with electric field gradients (16 atoms, 1,053 k-points): 20 s on 16 vCPUs (AMD EPYC).", "r²SCAN single point with electric field gradients (16 atoms, 490 k-points): 40 s on 4 vCPUs (AMD EPYC).", "Together these used 8.0 vCPU-minutes."]}}